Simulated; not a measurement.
{"formula": "AgGaTe2", "space_group": "I-42d", "property": "the optical frequencies, with the atoms that move in each", "method": {"name": "lattice dynamics at Γ, starting from the crystal as relaxed in RPBE", "program": "our DFT code", "run_in": "RPBE", "as_run": ["Our DFT code calculated the vibrations at Γ by perturbation theory in RPBE, for the relaxed crystal."], "in_general": "The harmonic frequencies at the zone centre of the primitive cell are calculated in the ground state's own method and magnetic order, for a metal or an insulator. They leave out the longitudinal shift, anharmonicity and the rest of the zone, so they can't show that a crystal is stable. Against 15 or more crystals' measurements, r²SCAN's and HSE06's highest frequency was typically 2 or 3% off, more if soft. Our DFT code gives the force constants, or VASP the forces on displaced atoms, from which our own scripts take them. The scripts impose the crystal's symmetry and the acoustic sum rule, and find the modes."}, "notes": ["Our DFT code calculated the vibrations at Γ by perturbation theory in RPBE, for the relaxed crystal."], "values": {"lowest_optical_vibration_at_Γ_in_cm⁻¹": 31, "highest_vibration_at_Γ_without_the_longitudinal_shift_in_cm⁻¹": 183}, "structure": {"cell": {"a": 6.512, "c": 12.464}, "sites": [["Ag", "4a", 0, 0, 0], ["Ga", "4b", 0, 0, 0.5], ["Te", "8d", 0.2691, 0.25, 0.125]], "relaxed_in": "RPBE", "starting_structure": "a measured one from the Crystallography Open Database"}, "notes_on_the_results": {"notes": ["Optical vibrations at Γ in cm⁻¹, each with the element that has the largest share of its kinetic energy: 31 (×2, 59% Ag), 48 (46% Ag), 53 (71% Ag), 62 (×2, 44% Te), 98 (×2, 53% Ag), 108 (100% Te), 112 (100% Te), 114 (59% Te), 115 (67% Te), 116 (×2, 63% Te), 123 (100% Te), 170 (×2, 60% Ga), 172 (57% Ga), 181 (80% Ga), 183 (×2, 78% Ga). In a polar crystal these are the transverse frequencies.", "Each element's frequency in cm⁻¹, if one of its atoms moved in every primitive cell, all in step, with the other atoms held, as a root mean square over sites and directions: Ag 75, Ga 151 and Te 109. The root mean square of all the frequencies at Γ, with the three acoustic ones as zero, is 114 cm⁻¹."]}, "run_times": {"this_calculation": ["Our DFT code, RPBE DFPT Γ-point phonons with their ground state, 2 runs (8 atoms): 60 s (147 k-points) and 6.6 min (600 k-points) on 16 vCPUs (AMD EPYC)."]}}